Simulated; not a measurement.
{"formula": "In2AsP", "space_group": "I-42d", "property": "point defect", "of": {"defect": "P on As's site"}, "method": {"name": "HSE06 supercell at one k-point, with the atoms held where r²SCAN+rVV10 left them after a search in PBEsol, and corrected for its size", "program": "VASP 6.6.1, with our DFT code for the band gap and the permittivities, and pydefect 0.10.1 for the correction", "known_error": "This sort of defect wasn't checked systematically, but donors' levels deeper than 0.1 eV were 0.3 eV from measured ones on average, and anion vacancies' 0.5 eV."}, "notes": ["Charges from +2 to −2 were calculated, in a supercell of 48 atoms whose images lie 11.2 Å apart. There, at one mean-value k-point, away from Γ, VASP relaxed 15 defect structures with PBEsol, and then, with r²SCAN+rVV10, the best at each charge that the defect held. A relaxation stops, often at its first step in the second functional, once it is predicted to gain under 4 meV more in the first or 8 meV in the second, and that gain is counted. One that runs out of steps may have up to 50 meV left. The size correction (after Kumagai and Oba) uses a static permittivity of 13.9.", "VASP then ran HSE06 on one of the defect's structures and on the perfect cell, with the atoms held. Those are the states that were stable in r²SCAN or might become so, and the hybrid hasn't tested any other charge. The valence-band top is the perfect cell's highest level, moved by r²SCAN's step from its k-point to the true top, and the gap of 0.9 eV is HSE06's by our DFT code.", "An electron that might trap itself beside it wasn't sought. Only the nearest neighbours are listed, so longer bonds may be left out."], "caution": "The crystal's structure or ground state is in some doubt; see the notes after the results.", "values": {"host_band_gap_eV": 0.91, "stable_charges": [0], "transition_levels": []}, "structure": {"cell": {"a": 5.984, "c": 11.958}, "sites": [["In", "8d", 0.2606, 0.25, 0.125], ["As", "4a", 0, 0, 0], ["P", "4b", 0, 0, 0.5]], "relaxed_in": "r²SCAN+rVV10", "starting_structure": "a calculated one from the Alexandria database"}, "ground_state": {"method": "r²SCAN+rVV10", "program": "our DFT code", "energy_above_hull_meV_per_atom": 2, "magnetic_order": "none"}, "notes_on_the_results": {"notes": ["The defect is neutral at every Fermi level, with no level found in the gap. No positive state was found to be stable in the gap. No negative state was found to be stable in the gap.", "Counting from the valence-band top, the study from r²SCAN+rVV10's energies, in the same gap, has no level in the gap.", "At a charge of 0, it has 4 In at 2.57 Å, where As had 4 In at 2.63 Å.", "The remaining notes are on the crystal's structure and ground state.", "At its size, the gap in r²SCAN+rVV10 is typically 20 to 40% too narrow, by our tests, and can be under half the real one."]}, "run_times": {"this_property": ["Our DFT code, r²SCAN single point, 2 runs (8 atoms): 8 s (75 k-points) and 11 s (200 k-points) on 4 vCPUs (AMD EPYC).", "Our DFT code, r²SCAN single point with band energies, 3 runs (8 atoms): from 8 s (147 k-points, bands at 3 k-points) to 22 s (147 k-points, bands at 70 k-points) on 4 vCPUs (AMD EPYC), summing to 42 s.", "Our DFT code, HSE06 single point (8 atoms, 75 k-points): 27 s on 16 vCPUs (AMD EPYC).", "Our DFT code, r²SCAN DFPT Γ-point phonons, permittivity and Born charges with their ground state (8 atoms, 200 k-points, further k-points of its own for the field's response): 44 s on 16 vCPUs (AMD EPYC).", "pydefect, finite-size charge corrections, 14 runs: 2 to 3 s each on 4 vCPUs, summing to 37 s.", "Its runs, timed or not, include those on the perfect crystal, and the semilocal search for the defect's structures."]}}